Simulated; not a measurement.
{"formula": "Cs2Rb2HgSb2", "space_group": "R-3m", "property": "effective masses", "method": {"name": "r²SCAN+rVV10 without spin–orbit coupling or phonons, as the bare bands' conductivity masses, averaged over each edge's carriers at 300 K", "program": "The DFT code and BoltzTraP2 26.3.1", "known_error": "In our tests against HSE06 with spin–orbit coupling, r²SCAN's mean masses were 8% off for the electrons of 12 semiconductors and 13% off for the holes of nine, which were mostly too light."}, "notes": ["A carrier's mass is the harmonic mean over directions.", "The distance to the next band is the least at one k-point, among the states within 0.1 eV of the edge.", "Spin–orbit coupling on its heavy atoms can change the masses markedly.", "Coordinates of k are in the reciprocal axes of the conventional cell.", "The remaining notes are on the crystal's structure and ground state.", "Without spin–orbit coupling, a narrow gap in r²SCAN+rVV10 of a compound of Sb, Te, Hg or Tl can be too wide as well as too narrow."], "structure": {"cell": {"a": 6.261, "c": 31.573}, "sites": [["Cs", "6c", 0, 0, 0.205], ["Rb", "6c", 0, 0, 0.3782], ["Hg", "3a", 0, 0, 0], ["Sb", "6c", 0, 0, 0.0841]], "relaxed_in": "r²SCAN+rVV10", "starting_structure": "a calculated one from the Open Quantum Materials Database"}, "values": {"electron_mass_mₑ": 0.3, "electron_masses_by_direction_mₑ": {"in the ab plane": 0.3, "along c": 0.29}, "electron_density_of_states_mass_mₑ": 0.29, "effective_density_of_conduction_states_at_300_K_per_cm3": 4e+18, "conduction_bottom_at": "Γ", "distance_to_the_next_conduction_band_eV": 1.04, "hole_mass_mₑ": 1.5, "hole_masses_by_direction_mₑ": {"in the ab plane": 1.7, "along c": 1.2}, "hole_density_of_states_mass_mₑ": 3.2, "effective_density_of_valence_states_at_300_K_per_cm3": 1.5e+20, "valence_top_at": "zone-boundary point k = (0.5, 0, 0.5)", "distance_to_the_next_valence_band_eV": 0.25}, "ground_state": {"method": "r²SCAN+rVV10", "program": "dft", "energy_above_hull_meV_per_atom": 5, "magnetic_order": "none"}, "run_times": {"this_property": ["r²SCAN+rVV10 single point with band energies, 2 runs (7 atoms, 32 k-points): 7 s (bands at 16 k-points) and 11 s (bands at 28 k-points) on 4 vCPUs (AMD EPYC).", "r²SCAN+rVV10 single point with band energies, 4 runs (7 atoms, 32 k-points): from 7 s (bands at 116 k-points) to 15 s (bands at 320 k-points) on 16 vCPUs (AMD EPYC), summing to 45 s.", "BoltzTraP2, band interpolation and Boltzmann transport (7 atoms, 3 bands, 297 irreducible k-points): 12 s on 4 vCPUs (AMD EPYC).", "Together these used 14 vCPU-minutes."]}}